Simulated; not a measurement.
{"formula": "LiInSnSe4", "space_group": "I-4", "property": "refractive index and optical absorption", "method": {"name": "r²SCAN+rVV10 by independent particles, moved to HSE06's gap, without excitons, local fields, phonons or spin–orbit coupling", "program": "dft", "known_error": "In our tests on 54 crystals with direct gaps over 1.2 eV, it missed the refractive index measured below the gap by 3% on average, while Abbe numbers were about a quarter too high, and absorption near the edge was often only half the measured."}, "notes": ["The onsets share the error of HSE06's gap. In our tests on 150 semiconductors to which it gave 1 to 4 eV, HSE06 missed the measured gap by 0.3 eV on average, and was up to about 1 eV too narrow in ionic ones.", "The remaining notes are on the crystal's structure and ground state.", "The gap in r²SCAN+rVV10 is typically 20 to 30% too narrow, by our tests."], "caution": "Some of these results are doubtful; see the notes after them.", "values": {"refractive_index_at_long_wavelengths": 2.49, "electronic_permittivity": 6.19, "refractive_index_at_589_nm": 2.75, "refractive_index_at_589_nm_by_polarisation": {"across c": 2.75, "along c": 2.74}, "birefringence_at_long_wavelengths": 0.035, "birefringence_at_589_nm": 0.018, "abbe_number": null, "onset_of_direct_absorption_at_1_per_μm_eV": 2.37, "onset_above_band_gap_eV": 0.07, "onset_of_direct_absorption_at_10_per_μm_eV": 2.93, "direct_absorption_at_589_nm_per_μm": 0, "efficiency_of_an_ideal_solar_cell_0.5_μm_thick_by_direct_absorption_percent": 14.9}, "structure": {"cell": {"a": 5.919, "c": 11.111}, "sites": [["Li", "2a", 0, 0, 0], ["In", "2b", 0, 0, 0.5], ["Sn", "2c", 0, 0.5, 0.25], ["Se", "8g", 0.2345, 0.2579, 0.8663]], "relaxed_in": "r²SCAN+rVV10", "starting_structure": "a calculated one, made by putting other elements into a structure from the Materials Project or the Crystallography Open Database and relaxing it with the learned potential PET-OMat"}, "ground_state": {"method": "r²SCAN+rVV10", "program": "dft", "energy_above_hull_meV_per_atom": 30, "magnetic_order": "none"}, "notes_on_the_results": {"notes": ["Every transition is moved up by 0.51 eV, which makes the least direct gap 2.30 eV, as in HSE06. That is also its band gap.", "The transition across r²SCAN+rVV10's least direct gap, at Γ, is allowed: its Kane energy 2|p|²/m is 2.14 eV, as a mean over polarisations (0.00 across c and 6.4 along c). Another strong transition lies only 0.09 eV higher, and isn't counted.", "Some polarisation reaches 1 per μm at 2.32 eV, and at 2.40 eV all of them do, a spread of 0.09 eV. By axis, it is first reached at 2.40 eV across c and 2.32 eV along c.", "Up to 9 eV, the mean ε₂, smoothed by 0.1 eV, has peaks of 5.6 at 3.3 eV and 9.5 at 5.6 eV.", "The mean index rises by 0.3030 from 656 to 486 nm, for an Abbe number of 5.8, which doesn't count, since the crystal absorbs at or near those wavelengths.", "Sunlight (AM1.5G) offers 8.9 mA/cm² above the band gap of 2.30 eV, of which a film 500 nm thick on a mirror, with no reflection at its front, absorbs 8.1. With only the radiative loss of a perfect absorber with that gap, a film's efficiency would be 14.9%.", "Spin–orbit coupling, which is left out, narrows the least direct gap by 0.11 eV, and may move the onsets by as much."]}, "run_times": {"this_property": ["HSE06 single point with band energies (7 atoms, 4×4×4 k-mesh, bands at 1 k-point): 21 s on 16 vCPUs (Intel Xeon).", "r²SCAN+rVV10 single point with independent-particle optics (7 atoms, 5×5×5 k-mesh, 83 bands, k·p interpolation between the k-points): 37 s on 4 vCPUs (Intel Xeon).", "r²SCAN+rVV10 single point with independent-particle optics (7 atoms, 5×5×5 k-mesh, 1 k-point for the optics, 14 empty bands): 31 s on 4 vCPUs (Intel Xeon).", "Together these used 10 vCPU-minutes."]}}